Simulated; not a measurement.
{"formula": "BaSrHf2O6", "space_group": "I-42m", "property": "effective masses", "method": {"name": "r²SCAN without spin–orbit coupling or phonons, as the bare bands' conductivity masses, averaged over each edge's carriers at 300 K", "program": "The DFT code and BoltzTraP2 26.3.1", "known_error": "In our tests against HSE06 with spin–orbit coupling, r²SCAN's mean masses were 8% off for the electrons of 12 semiconductors and 13% off for the holes of nine, which were mostly too light."}, "notes": ["A carrier's mass is the harmonic mean over directions.", "The distance to the next band is the least at one k-point, among the states within 0.1 eV of the edge.", "Coordinates of k are in the reciprocal axes of the conventional cell.", "The remaining notes are on the crystal's structure and ground state.", "The gap in r²SCAN is typically 20 to 30% too narrow, by our tests."], "values": {"electron_mass_mₑ": 0.62, "electron_masses_by_direction_mₑ": {"in the ab plane": 0.79, "along c": 0.43}, "electron_density_of_states_mass_mₑ": 1.4, "effective_density_of_conduction_states_at_300_K_per_cm3": 4.4e+19, "conduction_bottom_at": "Γ", "distance_to_the_next_conduction_band_eV": 0.0, "hole_mass_mₑ": 2.4, "hole_masses_by_direction_mₑ": {"in the ab plane": 3.1, "along c": 1.6}, "hole_density_of_states_mass_mₑ": 9.2, "effective_density_of_valence_states_at_300_K_per_cm3": 7e+20, "valence_top_at": "near k = (0.29, 0.29, 0)", "distance_to_the_next_valence_band_eV": 0.0}, "structure": {"cell": {"a": 5.824, "c": 8.34}, "sites": [["Ba", "2a", 0, 0, 0], ["Sr", "2b", 0, 0, 0.5], ["Hf", "4d", 0, 0.5, 0.25], ["O", "4c", 0, 0.5, 0], ["O", "8i", 0.212, 0.212, 0.2595]], "relaxed_in": "r²SCAN", "starting_structure": "a calculated one from the Alexandria database"}, "ground_state": {"method": "r²SCAN", "program": "dft", "energy_above_hull_meV_per_atom": 14, "magnetic_order": "none"}, "notes_on_the_results": {"notes": ["Two bands meet at the conduction bottom.", "The valence band comes within 0.02 eV of its top at Γ too."]}, "run_times": {"this_property": ["r²SCAN single point with band energies, 2 runs (10 atoms, 75 k-points): 14 s (bands at 40 k-points) and 48 s (bands at 143 k-points) on 4 vCPUs (AMD EPYC).", "r²SCAN single point with band energies, 4 runs (10 atoms, 75 k-points): from 11 s (bands at 232 k-points) to 20 s (bands at 320 k-points) on 16 vCPUs (AMD EPYC), summing to 65 s.", "BoltzTraP2, band interpolation and Boltzmann transport (10 atoms, 9 bands, 638 irreducible k-points): 26 s on 4 vCPUs (AMD EPYC).", "Together these used 23 vCPU-minutes."]}}